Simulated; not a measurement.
{"formula": "KRhNpSe3", "space_group": "P2_1/m", "property": "band gap", "method": {"name": "HSE06, without phonons or spin–orbit coupling", "program": "dft", "known_error": "In our tests HSE06 left no gap in two magnets that are measured to have one of about 1 eV or more."}, "notes": ["The calculation keeps the crystal's symmetry, so it could miss a gap that needs orbitals or charges to order, or atoms to pair.", "Spin–orbit coupling, which is left out, can open a gap in a partly filled 4d or 5d shell.", "The remaining notes are on the crystal's structure and ground state.", "A partly filled 5f shell has several states in r²SCAN, and a calculation can end in one that is up to 0.1 eV per atom above the lowest, with another gap and another ranking of the magnetic orders.", "The ground state's moments on neptunium are the spins alone, without the orbital moments that spin–orbit coupling brings. The real moments on neptunium, and their order, may be quite different, or they may vanish.", "r²SCAN puts the filled 5f levels of neptunium too high and the empty ones too low, which can close a gap.", "r²SCAN+rVV10 can give a metal moments that are too large, or that the real one lacks, and can choose the wrong order."], "caution": "Some of these results are doubtful; see the notes after them.", "values": {"band_gap_eV": 0.0}, "structure": {"cell": {"a": 8.925, "b": 4.112, "c": 9.411, "beta": 106.18}, "sites": [["K", "2e", 0.1929, 0.25, 0.2349], ["Rh", "2e", 0.0808, 0.25, 0.5872], ["Np", "2e", 0.6769, 0.25, 0.1549], ["Se", "2e", 0.1098, 0.25, 0.8621], ["Se", "2e", 0.5509, 0.25, 0.8365], ["Se", "2e", 0.7985, 0.25, 0.4713]], "relaxed_in": "r²SCAN+rVV10", "starting_structure": "a calculated one from the Alexandria database"}, "ground_state": {"method": "r²SCAN+rVV10", "program": "dft", "energy_above_hull_meV_per_atom": 117, "band_gap_eV": 0.0, "band_gap_with_spin_orbit_eV": 0.0, "magnetic_order": "antiferromagnetic"}, "notes_on_the_results": {"notes": ["HSE06's state is the lower of two that were found with the d or f orbitals filled differently, by 11 meV per atom."]}, "run_times": {"this_property": ["HSE06 single point with band energies, 2 runs (24 atoms, 18 k-points, bands at 7 k-points, spin-polarised): 77 to 80 min each on 32 vCPUs (Intel Xeon).", "PBEsol+U single point (24 atoms, 6 k-points, spin-polarised): 3.8 min on 16 vCPUs (Intel Xeon).", "PBEsol+U single point, 6 runs (24 atoms, 6 k-points, spin-polarised): 66 s to 3.4 min each on 4 vCPUs (Intel Xeon), summing to 16 min.", "PBEsol+U search for the lowest filling of the orbitals (24 atoms, 6 k-points, spin-polarised, light settings): 24 min on 4 vCPUs (Intel Xeon).", "Together these used 87 vCPU-hours."]}}